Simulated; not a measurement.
{"formula": "BaZn(SeO4)2", "space_group": "R-3", "property": "Seebeck coefficient against doping and temperature", "of": {"carriers": "electrons"}, "method": {"name": "Boltzmann equation at a constant relaxation time, on HSE06's bands with spin–orbit coupling, as our own script fitted them to its levels and r²SCAN's", "program": "The DFT code and BoltzTraP2 26.3.1", "known_error": "In our only tests with gaps over 1 eV in r²SCAN, on three oxides and TiCoSb, whose gaps reach 2.2 eV, it fell short of all 14 measured coefficients, typically by a third."}, "notes": ["BoltzTraP2 interpolated the bands from 134 k-points that symmetry leaves distinct, and misses further points near the edges by about 1 meV.", "Each mass is that of one parabolic band with as many electrons and the same conductivity or Seebeck coefficient.", "The values without an axis are for grains of all orientations side by side.", "While one sign of carrier conducts, the coefficient depends on how the relaxation time changes with energy, and not on its length. The second set of values has scattering in proportion to the density of states, which in doped crystals missed measurements by more, nearly always falling short, and sometimes had the wrong sign.", "The highest power factor is sought among the dopings of 10¹⁷ to 10²¹ per cm³ that give the coefficient the carriers' own sign, and leave the Fermi level within 0.5 eV of the gap.", "Doping only moves the Fermi level in the static crystal's bands, which is crude at 10²¹ per cm³. Phonon drag and polarons are left out, and whether the crystal can be so doped or so heated isn't calculated.", "The remaining notes are on the crystal's structure and ground state.", "The gap in r²SCAN is typically 20 to 30% too narrow, by our tests."], "caution": "Some of these results are doubtful; see the notes after them.", "structure": {"cell": {"a": 5.031, "c": 22.607}, "sites": [["Ba", "3a", 0, 0, 0], ["Zn", "3b", 0, 0, 0.5], ["Se", "6c", 0, 0, 0.2415], ["O", "6c", 0, 0, 0.3146], ["O", "18f", 0.013, 0.3567, 0.8882]], "relaxed_in": "r²SCAN", "starting_structure": "a calculated one from the Alexandria database"}, "values": {"net_doping_per_cm3": [1e+18, 1e+19, 1e+20, 1e+21], "seebeck_coefficient_microvolt_per_K": {"300 K": [-398, -208, -67, null], "600 K": [-489, -294, -122, null], "900 K": [-544, -347, -164, null]}, "seebeck_coefficient_with_scattering_by_density_of_states_microvolt_per_K": {"300 K": [-348, -164, -41, null], "600 K": [-438, -245, -82, null], "900 K": [-490, -294, -117, null]}, "seebeck_coefficient_by_axis_microvolt_per_K": {"a": {"300 K": [-399, -208, -67, null], "600 K": [-490, -295, -122, null], "900 K": [-545, -348, -165, null]}, "c": {"300 K": [-396, -207, -66, null], "600 K": [-488, -293, -120, null], "900 K": [-541, -344, -160, null]}}, "conductivity_over_relaxation_time_1e18_per_ohm_m_s": {"300 K": [0.058, 0.57, 5.4, null], "600 K": [0.055, 0.55, 5.3, null], "900 K": [0.053, 0.53, 5.1, null]}, "conductivity_over_relaxation_time_by_axis_1e18_per_ohm_m_s": {"a": {"300 K": [0.062, 0.61, 5.8, null], "600 K": [0.059, 0.59, 5.7, null], "900 K": [0.057, 0.57, 5.5, null]}, "c": {"300 K": [0.05, 0.49, 4.6, null], "600 K": [0.047, 0.47, 4.5, null], "900 K": [0.045, 0.45, 4.3, null]}}, "fermi_level_above_the_conduction_band_bottom_eV": {"300 K": [-0.05, 0.02, 0.15, null], "600 K": [-0.17, -0.04, 0.14, null], "900 K": [-0.3, -0.11, 0.11, null]}, "conductivity_mass_in_electron_masses": {"300 K": [0.49, 0.49, 0.52, null], "600 K": [0.51, 0.51, 0.54, null], "900 K": [0.53, 0.53, 0.55, null]}, "seebeck_mass_in_electron_masses": {"300 K": [0.48, 0.48, 0.49, null], "600 K": [0.48, 0.49, 0.5, null], "900 K": [0.49, 0.49, 0.5, null]}, "highest_power_factor_over_relaxation_time_1e10_W_per_m_K2_s": {"300 K": 2.8, "600 K": 7.8, "900 K": 14}, "doping_at_that_power_factor_per_cm3": {"300 K": 3e+19, "600 K": 8e+19, "900 K": 1e+20}, "seebeck_coefficient_at_that_power_factor_microvolt_per_K": {"300 K": -129, "600 K": -134, "900 K": -138}, "gap_of_these_bands_eV": 5.35}, "ground_state": {"method": "r²SCAN", "program": "dft", "energy_above_hull_meV_per_atom": 23, "magnetic_order": "none"}, "notes_on_the_results": {"notes": ["The bands are r²SCAN's, corrected by a fit to HSE06's own levels at 39 k-points. Near the edges the fit misses a point that is left out of it by about 4 meV, on average.", "The bands have a gap of 5.35 eV, against a gap of 4.02 eV in r²SCAN with spin–orbit coupling.", "Within 0.3 eV of their bottom, the conduction bands have minima at Γ (one valley).", "A null Seebeck coefficient at one doping is where the Fermi level would lie over 0.5 eV beyond the gap, which wasn't calculated."]}, "run_times": {"this_property": ["r²SCAN+SOC single point with band energies, 6 runs (12 atoms, 64 k-points): from 5 s (bands at 5 k-points) to 33 s (bands at 110 k-points) on 16 vCPUs, summing to 84 s.", "Gaussian-process model of a hybrid's correction to the bands, 3 runs: 1 to 2 s each on 4 vCPUs (AMD EPYC), summing to 4 s.", "HSE06+SOC single point with band energies, 2 runs (12 atoms, 25 k-points, light settings): 54 s (bands at 15 k-points) and 71 s (bands at 19 k-points) on 16 vCPUs (AMD EPYC).", "BoltzTraP2, band interpolation and Boltzmann transport (12 atoms, 11 bands, 134 irreducible k-points): 8 s on 4 vCPUs (AMD EPYC).", "BoltzTraP2, band interpolation and search for valleys (12 atoms, 11 bands, 134 irreducible k-points): 4 s on 4 vCPUs (AMD EPYC).", "Together these used 57 vCPU-minutes."]}}